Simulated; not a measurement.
{"formula": "SrCuScSe2S", "space_group": "Cmcm", "property": "point defect", "of": {"defect": "Se vacancy"}, "method": {"name": "HSE06 supercell at one k-point, with the atoms held where r²SCAN left them after a search in PBEsol, and corrected for its size", "program": "VASP 6.6.1, with our DFT code for the band gap and the permittivities, and pydefect 0.10.1 for the correction", "known_error": "Seven anion vacancies' levels were 0.5 eV from measured ones on average."}, "notes": ["Charges from +2 to 0 were calculated, in a supercell of 60 atoms whose images lie 9.9 Å apart. There, at one mean-value k-point, away from Γ, VASP relaxed six defect structures with PBEsol, and then, with r²SCAN, the best at each charge that the defect held. A relaxation stops, often at its first step in the second functional, once it is predicted to gain under 4 meV more in the first or 8 meV in the second, and that gain is counted. One that runs out of steps may have up to 50 meV left. The size correction (after Kumagai and Oba) uses a static permittivity of 14 to 21 by axis.", "The remaining notes are on the crystal's structure and ground state.", "r²SCAN puts Cu's and Ag's filled d levels too high, so such a compound's gap is typically 0.6 to 1.1 eV too narrow, and can close."], "caution": "Some of these results are doubtful; see the notes after them.", "structure": {"cell": {"a": 3.935, "b": 13.292, "c": 9.914}, "sites": [["Sr", "4c", 0, 0.2606, 0.25], ["Cu", "4c", 0, 0.5253, 0.25], ["Sc", "4a", 0, 0, 0], ["Se", "8f", 0, 0.3635, 0.5564], ["S", "4c", 0, 0.9319, 0.25]], "relaxed_in": "r²SCAN", "starting_structure": "a calculated one from the Open Quantum Materials Database"}, "values": {"host_band_gap_eV": 1.62, "stable_charges": [2, 1, 0], "further_charges_may_be_stable": true, "transition_levels": [{"charges": "+2/+1", "above_valence_band_eV": 0.95, "below_conduction_band_eV": 0.67}, {"charges": "+1/0", "above_valence_band_eV": 1.09, "below_conduction_band_eV": 0.52}]}, "ground_state": {"method": "r²SCAN", "program": "our DFT code", "energy_above_hull_meV_per_atom": 0, "magnetic_order": "none"}, "notes_on_the_results": {"notes": ["VASP then ran HSE06 on three of the defect's structures and on the perfect cell, with the atoms held. Those are the states that were stable in r²SCAN or might become so, and the hybrid hasn't tested any other charge. The valence-band top is the perfect cell's highest level, moved by r²SCAN's step from its k-point to the true top, and the gap of 1.6 eV is HSE06's by our DFT code.", "As the Fermi level rises through the gap, the defect's charge goes from +2 to +1, then 0. (+2/+1) lies 0.95 eV above the valence-band top and 0.67 eV below the conduction-band bottom. (+1/0) lies 1.09 eV above the valence-band top and 0.52 eV below the conduction-band bottom. No negative state was found to be stable in the gap.", "Counting from the valence-band top, the study from r²SCAN's energies, in the same gap, has (+2/+1) at 0.94 eV; (+1/0) at 1.02 eV.", "At a charge of +2, its nearest Cu (at first 2.42 Å away) moves about 0.5 Å outwards, and its 2 nearest Sc (at first 2.73 Å away) move about 0.3 Å outwards. At a charge of +1, with one unpaired electron and 68% of the atoms' spin on two Sc and one Cu, its nearest Cu (at first 2.42 Å away) moves about 0.1 Å inwards, and its 2 nearest Sc (at first 2.73 Å away) move about 0.15 Å outwards. At a charge of 0, its nearest Cu (at first 2.42 Å away) moves about 0.6 Å inwards, and its 2 nearest Sc (at first 2.73 Å away) move by under 0.05 Å on average.", "No run was made at a negative charge, since the search stops where PBEsol shows no level of the defect's own for more electrons, so such a state isn't ruled out.", "The charge +1 is stable by only 0.07 eV, which is within this method's error, so it may not be stable at all."]}, "run_times": {"this_property": ["Our DFT code, r²SCAN single point (12 atoms, 48 k-points): 14 s on 4 vCPUs (Intel Xeon).", "Our DFT code, HSE06 single point with band energies (12 atoms, 81 k-points, bands at 1 k-point): 94 s on 16 vCPUs (AMD EPYC).", "Our DFT code, r²SCAN single point with band energies (12 atoms, 96 k-points, bands at 4 k-points): 33 s on 4 vCPUs (Intel Xeon).", "Our DFT code, r²SCAN DFPT Γ-point phonons, permittivity and Born charges with their ground state (12 atoms, 96 k-points, further k-points of its own for the field's response): 53 s on 16 vCPUs (AMD EPYC).", "pydefect, finite-size charge corrections, 8 runs: 2 to 3 s each on 4 vCPUs, summing to 19 s.", "Its runs, timed or not, include those on the perfect crystal, and the semilocal search for the defect's structures."]}}